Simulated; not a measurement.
{"formula": "K2AcBiTe4", "space_group": "P2/m", "property": "electric field gradients and quadrupole couplings", "method": {"name": "r²SCAN+rVV10", "program": "dft", "known_error": "In our tests on 74 crystals, 83 quadrupole couplings of various elements lay typically 10% from the measured ones, and within 25% four times in five, though small ones can be far off."}, "notes": ["The gradients are for atoms at rest. Vzz is the tensor's principal value of largest size. A coupling is the size of eQVzz/h, for the isotope's tabulated quadrupole moment Q (Stone, IAEA, INDC(NDS)-0833, 2021, and for Bi arXiv:2503.19488). A site's number counts its element's sites in the structure's order. The gradients are calculated with harder PAW data than usual, which can change the gradients at elements other than Bi by about a tenth.", "Spin–orbit coupling is left out, which can move the gradients at and beside Bi and Te. In our tests it moved some heavy elements' by next to nothing, and Bi's in Bi₂Se₃ by over half.", "The remaining notes are on the crystal's structure and ground state.", "Without spin–orbit coupling, the gap in r²SCAN+rVV10 of a compound of Pb, Bi or Po can be far wider than the real one, as it is in PbTe and Bi₂Te₃.", "With spin–orbit coupling a gap in r²SCAN+rVV10 is usually too narrow, so it needn't be nearer the real one than the gap without."], "caution": "Some of these results are doubtful; see the notes after them.", "values": {"sites": {"K1": {"Vzz_1e21_V_per_m2": -0.77, "asymmetry": 0.41, "isotope": "39K", "quadrupole_coupling_size_MHz": 1.13, "highest_NQR_line_MHz": 0.58}, "K2": {"Vzz_1e21_V_per_m2": -0.5, "asymmetry": 0.34, "isotope": "39K", "quadrupole_coupling_size_MHz": 0.722, "highest_NQR_line_MHz": 0.368}, "Bi": {"Vzz_1e21_V_per_m2": 5.15, "asymmetry": 0.87, "Vzz_axis": "at 30° to its shortest bond (to Te)", "isotope": "209Bi", "quadrupole_coupling_size_MHz": 52.5, "highest_NQR_line_MHz": 8.19}, "Ac": {"Vzz_1e21_V_per_m2": 6.13, "asymmetry": 0.58}, "Te1": {"Vzz_1e21_V_per_m2": -28.0, "asymmetry": 0.31}, "Te2": {"Vzz_1e21_V_per_m2": 26.4, "asymmetry": 0.09}}}, "structure": {"cell": {"a": 8.109, "b": 4.684, "c": 8.584, "beta": 108.4}, "sites": [["K", "1a", 0, 0, 0], ["K", "1e", 0.5, 0.5, 0], ["Bi", "1f", 0, 0.5, 0.5], ["Ac", "1g", 0.5, 0, 0.5], ["Te", "2m", 0.2271, 0, 0.7181], ["Te", "2n", 0.2461, 0.5, 0.2747]], "relaxed_in": "r²SCAN+rVV10", "starting_structure": "a calculated one from the Alexandria database"}, "ground_state": {"method": "r²SCAN+rVV10", "program": "dft", "energy_above_hull_meV_per_atom": 19, "magnetic_order": "none"}, "notes_on_the_results": {"notes": ["By Löwdin's projections, Bi's p orbital along the axis of Vzz holds 0.79 electrons, and the two across it 0.82 each on average. These counts move charge from anions to cations, so they compare only between sites with like neighbours, and to about 0.03 electron. In our tests an imbalance of under 0.2 electron followed the gradient poorly.", "Where the asymmetry is near 1, Vzz's sign and axis say little."]}, "run_times": {"this_property": ["r²SCAN+rVV10 single point with electric field gradients (8 atoms, 120 k-points, 800 eV cutoff): 57 s on 4 vCPUs (Intel Xeon).", "r²SCAN+rVV10 single point (8 atoms, 120 k-points): 41 s on 4 vCPUs (Intel Xeon).", "Together these used 6.5 vCPU-minutes."]}}